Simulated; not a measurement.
{"formula": "CdIn2Te4", "space_group": "I-4", "property": "an insulator's quasiparticle gap, as photoemission measures it", "method": {"name": "G₀W₀, starting from the crystal as relaxed in r²SCAN+rVV10", "program": "dft", "settings": {"start": "HSE06"}, "as_run": ["G₀W₀ from HSE06, by the DFT code, on the structure that r²SCAN+rVV10 relaxed in the DFT code, with the screening's full dependence on frequency and without spin–orbit coupling or phonons."], "by_quantity": ["band gap, least direct gap: G₀W₀ from HSE06"], "in_general": "One step of many-body perturbation theory corrects a starting functional's band edges for screened exchange and correlation. Excitons, phonons and spin–orbit coupling, which usually lower absorption edges, are left out. Started from r²SCAN it averaged 0.1 eV above 24 simple solids' measured gaps, and started from HSE06 0.3, scattering by 0.2. From r²SCAN, shallow filled d levels left gaps too narrow, by 1.4 eV in CuCl and 0.5 in ZnO, probably partly because our basis is incomplete. The DFT code calculates the quasiparticle levels. Our own scripts extrapolate them in plane waves and k-points, interpolate the corrections onto the crystal's denser bands, and for heavy atoms may estimate spin–orbit coupling from its effect in r²SCAN."}, "notes": ["G₀W₀ from HSE06, by the DFT code, on the structure that r²SCAN+rVV10 relaxed in the DFT code, with the screening's full dependence on frequency and without spin–orbit coupling or phonons."], "structure": {"cell": {"a": 6.292, "c": 12.475}, "sites": [["Cd", "2a", 0, 0, 0], ["In", "2b", 0, 0, 0.5], ["In", "2c", 0, 0.5, 0.25], ["Te", "8g", 0.2236, 0.2721, 0.6376]], "relaxed_in": "r²SCAN+rVV10", "starting_structure": "a measured one from the Crystallography Open Database"}, "values": {"band_gap_by_G₀W₀_from_HSE06_in_eV": 1.99, "least_direct_gap_by_G₀W₀_from_HSE06_in_eV": 1.99, "excess_of_the_least_direct_gap_over_the_band_gap_by_G₀W₀_from_HSE06_in_eV": 0}, "notes_on_the_results": {"notes": ["Band gap by G₀W₀: 1.99 eV, direct, at Γ.", "In HSE06, G₀W₀'s two edge states lie 1.67 eV apart. With bare exact exchange in place of HSE06's exchange and correlation they would lie 6.4 eV apart, so screening takes back 4.4 eV. The quasiparticles' weights Z are 0.78 at the top and 0.80 at the bottom.", "Convergence: 64 k-points, with the screening and the empty bands cut off at 100 eV, give an unconverged 1.97 eV. Extrapolating the mesh, from 32 and 64 points, changes that by 0.00 eV. Extrapolating the basis, by runs with harder PAW files and cutoffs of up to 260 eV on a coarser mesh, from r²SCAN, and by a remainder that is fitted to higher cutoffs in small cells, changes it by +0.02 eV. The numerical error is about ±0.05 eV, mostly from the basis.", "Spin–orbit coupling narrows r²SCAN's gap by 0.27 eV."], "on_the_method": {"caveats": ["The numerical error is about ±0.05 eV, mostly from the basis."], "uncertainty_of_the_calculation": {"band gap": "0.05 eV"}}}, "run_times": {"this_calculation": ["G₀W₀@HSE06 quasiparticle energies with their ground state (7 atoms, 32 k-points, 616 bands, 100 eV screening cutoff): 59 s on 16 vCPUs (AMD EPYC).", "G₀W₀@HSE06 quasiparticle energies with their ground state (7 atoms, 4×4×4 k-mesh, 616 bands, 100 eV screening cutoff): 86 s on 60 vCPUs (AMD EPYC).", "G₀W₀@r²SCAN quasiparticle energies with their ground state, 3 runs (7 atoms, 4 k-points): from 13 s (616 bands, 100 eV screening cutoff) to 39 s (1,251 bands, 165 eV screening cutoff) on 4 vCPUs (Intel Xeon), summing to 74 s.", "G₀W₀@r²SCAN quasiparticle energies with their ground state (7 atoms, 4 k-points, 2,413 bands, 260 eV screening cutoff): 40 s on 16 vCPUs (AMD EPYC).", "r²SCAN+rVV10 single point with band energies (7 atoms, 36 k-points, bands at 9 k-points): 10 s on 4 vCPUs (Intel Xeon).", "r²SCAN single point, 2 runs (7 atoms): 8 s (36 k-points) and 15 s (144 k-points) on 4 vCPUs (Intel Xeon).", "r²SCAN single point with band energies, 2 runs (7 atoms, 36 k-points): 8 s (bands at 3 k-points) and 20 s (bands at 49 k-points) on 4 vCPUs (Intel Xeon).", "r²SCAN+SOC single point with band energies (7 atoms, 36 k-points, with a search for the band edges over many further k-points): 12 s on 16 vCPUs (AMD EPYC).", "Together these used 2.1 vCPU-hours."]}}